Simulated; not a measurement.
{"formula": "LiInSe2", "space_group": "Pna2_1", "property": "electronic permittivity and Born charges", "method": {"name": "HSE06 perturbation theory, with the ions held, on the structure from r²SCAN+rVV10", "program": "dft", "known_error": "In our tests of HSE06 on 19 crystals without moments, the electronic permittivity was typically 2% from the measured one, and at worst 35% too low."}, "notes": ["The indices and the reflectance, at normal incidence, hold well below the gap and above the vibrations, and the polarisability is by Clausius and Mossotti's relation. A single permittivity is a mean over directions, and the single index and the reflectance follow from the mean electronic permittivity. The principal indices are listed lowest first, and the birefringence is their spread.", "Tensors have x along a and y in the plane of a and b, and a Born tensor is that of the atom at its site's listed position, with a row for each direction of the field. An element's sites are numbered in the structure's order.", "The structure's stability wasn't tested in HSE06.", "The remaining notes are on the crystal's structure and ground state.", "The gap in r²SCAN+rVV10 is typically 20 to 30% too narrow, by our tests."], "values": {"electronic_permittivity": 5.18, "refractive_index": 2.28, "principal_refractive_indices": [2.251, 2.283, 2.295], "birefringence": 0.044, "reflectance_below_the_gap": 0.152, "electronic_polarisability_Å3_per_formula_unit": 14.4, "electronic_permittivity_tensor": [[5.21, 0, 0], [0, 5.07, 0], [0, 0, 5.27]], "born_charges_e": [{"site": "Li", "mean": 1.02, "tensor": [[0.96, 0.19, 0.07], [-0.08, 1.06, 0.15], [-0.1, -0.15, 1.03]]}, {"site": "In", "mean": 2.73, "tensor": [[2.78, -0.51, -0.13], [0.28, 2.56, -0.48], [0.23, 0.44, 2.85]]}, {"site": "Se1", "mean": -1.86, "tensor": [[-1.5, -0.03, 0.12], [-0.27, -1.83, 0.33], [0.13, 0.33, -2.25]]}, {"site": "Se2", "mean": -1.89, "tensor": [[-2.24, 0.29, -0.06], [0.4, -1.79, -0.12], [0.01, -0.1, -1.64]]}]}, "measured": ["Measured: refractive index 2.5178 (single crystal, at 550 nm, middle principal value, as-grown crystal, n_Y).", "Measured: refractive index 2.2988 (single crystal, at 2000 nm, greatest principal value, as-grown crystal, n_Z).", "Measured: refractive index 2.339 (single crystal, at 1000 nm, middle principal value, as-grown crystal, n_Y)."], "structure": {"cell": {"a": 7.22, "b": 8.419, "c": 6.824}, "sites": [["Li", "4a", 0.0872, 0.1233, 0], ["In", "4a", 0.0802, 0.6257, 0.0019], ["Se", "4a", 0.0811, 0.6307, 0.3823], ["Se", "4a", 0.0824, 0.121, 0.3722]], "relaxed_in": "r²SCAN+rVV10", "starting_structure": "a calculated one from the Materials Project"}, "ground_state": {"method": "r²SCAN+rVV10", "program": "dft", "energy_above_hull_meV_per_atom": 0, "magnetic_order": "none"}, "run_times": {"this_property": ["HSE06 single point (16 atoms, 3×3×3 k-mesh): 57 s on 16 vCPUs (Intel Xeon).", "HSE06 DFPT permittivity and Born charges with their ground state (16 atoms, 3×3×3 k-mesh, further k-points of its own for the field's response): 3.1 min on 32 vCPUs (AMD EPYC).", "Together these used 1.9 vCPU-hours."]}}